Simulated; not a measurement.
{"formula": "AgAlTe2", "space_group": "I-42d", "property": "piezoelectric response", "method": {"name": "r²SCAN+rVV10, from the Berry phases and stresses of strained cells, the Born charges and the vibrations at Γ, at 0 K, with the response to a field in r²SCAN", "program": "dft", "known_error": "In our tests of r²SCAN on three crystals like wurtzite, d₃₃ was 2 to 20% from the measured one, and a soft crystal's coefficients, or those whose electrons' and atoms' parts largely cancel, can be much further off."}, "notes": ["The coefficients are the independent ones of one domain, in Voigt's notation, with x along a and y in the plane of a and b. e is for a held strain, and d for a free crystal.", "The values leave out spin–orbit coupling.", "The remaining notes are on the crystal's structure and ground state.", "r²SCAN+rVV10 puts Cu's and Ag's filled d levels too high, so such a compound's gap is typically 0.6 to 1.1 eV too narrow, and can close.", "With spin–orbit coupling a gap in r²SCAN+rVV10 is usually too narrow, so it needn't be nearer the real one than the gap without."], "caution": "Some of these results are doubtful; see the notes after them.", "structure": {"cell": {"a": 6.346, "c": 12.017}, "sites": [["Ag", "4a", 0, 0, 0], ["Al", "4b", 0, 0, 0.5], ["Te", "8d", 0.2708, 0.25, 0.125]], "relaxed_in": "r²SCAN+rVV10", "starting_structure": "a measured one from the Crystallography Open Database"}, "values": {"largest_longitudinal_e_C_per_m2": 0.1, "largest_longitudinal_d_pC_per_N": 2.2, "largest_shear_d_pC_per_N": 5.6, "size_of_hydrostatic_d_pC_per_N": 0.0, "largest_longitudinal_g_mV_m_per_N": 26.2, "largest_thickness_coupling_k2_percent": 0.2, "largest_shear_thickness_coupling_k2_percent": 0.9, "largest_clamped_film_e31f_C_per_m2": 0.13, "largest_harvesting_figure_GPa": 0.2, "e_C_per_m2": {"e14": 0.13, "e36": 0.01}, "d_pC_per_N": {"d14": 5.6, "d36": 0.2}, "elastic_constants_GPa": {"C11": 66.0, "C12": 41.8, "C13": 43.6, "C33": 61.2, "C44": 23.1, "C66": 23.4}}, "ground_state": {"method": "r²SCAN+rVV10", "program": "dft", "energy_above_hull_meV_per_atom": 0, "magnetic_order": "none"}, "notes_on_the_results": {"notes": ["The longitudinal e is largest in size along (x, y, z) = (0.58, 0.58, 0.58), at +0.10 C/m². Of that, −0.59 comes from the electrons with the atoms held, and +0.69 from the atoms' shifts.", "A plate's most nearly longitudinal thickness vibration has a coupling k² of up to 0.2%, with the plate's normal along (x, y, z) = (0.58, 0.58, 0.57). Along it, the static permittivity with the cell held is 9.4, and the stiffness against stretching is 81 GPa. A shear thickness vibration's k² is up to 0.9%, with the normal along the lattice's [110].", "In a film that its substrate holds in the plane, the transverse coefficient e₃₁,f, which is the charge on its faces for a stretch in the plane, is up to 0.13 C/m² in size, with the film's normal along (x, y, z) = (0.53, 0.53, 0.66). The harvesting figure e₃₁,f²/ε is up to 0.2 GPa, with the normal along (x, y, z) = (0.53, 0.53, 0.66), where the film's relative permittivity is 9.4.", "In size, the largest longitudinal d is 2.2 pC/N, along (x, y, z) = (0.58, 0.58, 0.58). The largest voltage coefficient g of a plate with electrodes on its faces, which is d over the free crystal's permittivity, both along its normal, is 26.2 mV m/N, along (x, y, z) = (0.58, 0.58, 0.58). The largest shear coefficient of any cut is 5.6 pC/N in size, with the field along a, and the shear in the plane normal to the field. The crystal isn't polar, so an equal pressure on all sides gives no polarisation.", "The electrons' and the atoms' parts largely cancel, so e and the figures that follow from it are rough."]}, "run_times": {"this_property": ["r²SCAN+rVV10 finite-difference Γ-point phonons with their ground state (8 atoms, 75 k-points): 3.0 min on 16 vCPUs (AMD EPYC).", "r²SCAN DFPT permittivity and Born charges with their ground state (8 atoms, 75 k-points, 768-point k-mesh for the field's response in a reduced basis): 4.2 min on 16 vCPUs (AMD EPYC).", "r²SCAN+rVV10 single point with Berry-phase polarisation, 3 runs (8 atoms, 6×6×6 k-mesh): 48 s to 2.2 min each on 4 vCPUs, summing to 3.9 min.", "r²SCAN+rVV10 single point with Berry-phase polarisation, 2 runs (8 atoms, 6×6×6 k-mesh): 43 to 46 s each on 16 vCPUs (AMD EPYC).", "Together these used 2.6 vCPU-hours."]}}